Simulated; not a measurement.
{"series": "Ions by the loss of X from BFX2, in the gas", "what_changes": "the ligand X", "about": "These values are gathered from the members' own records, and the series may have further members that aren't given here. A pair of members is compared in the methods that have both. The methods disagree on it if two put it in opposite orders, each by more than any stated margin, and it's otherwise too close to tell if one is within that margin. Signs are counted likewise. A percentage is null where the mean size is within the margin. Agreement between methods doesn't show that they're right.", "quantities": [{"quantity": "the threshold at 0 K of dissociative attachment, with the electron on what is lost, in eV", "methods_and_checks": ["A threshold is the least energy that an electron has to bring for the parts at rest, with no barrier or resonance calculated, and a negative one means that the step gives out energy. Single points in PySCF, in a triple-zeta basis with diffuse functions (quadruple zeta for CCSD(T)), on ωB97X-D3(BJ) structures, with a shared spin–orbit shift and, unless the value is vertical, zero-point energy. A member may never have been made. Each ion has the lowest form that any start reached. Other isomers weren't searched for, and may lie lower. Thresholds of attachment aren't checked against measurements."], "members": [{"member": "e⁻ + BH2F → BHF + H⁻ (X = H)", "ωB97M-V": 3.72, "PBE0-D3(BJ)": 3.69, "r²SCAN-D4": 3.55, "B2GP-PLYP-D3(BJ)": 3.88, "CCSD(T)": 3.73}, {"member": "e⁻ + BMe2F → BMeF + CH3⁻ (X = Me)", "ωB97M-V": 4.54, "PBE0-D3(BJ)": 4.48, "r²SCAN-D4": 4.32, "B2GP-PLYP-D3(BJ)": 4.48, "CCSD(T)": 4.45}, {"member": "e⁻ + BFCl2 → BFCl + Cl⁻ (X = Cl)", "ωB97M-V": 1.66, "PBE0-D3(BJ)": 1.58, "r²SCAN-D4": 1.47, "B2GP-PLYP-D3(BJ)": 1.57, "CCSD(T)": 1.61}, {"member": "e⁻ + BFBr2 → BFBr + Br⁻ (X = Br)", "ωB97M-V": 1.09, "PBE0-D3(BJ)": 1.0, "r²SCAN-D4": 0.89, "B2GP-PLYP-D3(BJ)": 1.01, "CCSD(T)": 1.01}, {"member": "e⁻ + BFI2 → BFI + I⁻ (X = I)", "ωB97M-V": 0.46, "PBE0-D3(BJ)": 0.42, "r²SCAN-D4": 0.28, "B2GP-PLYP-D3(BJ)": 0.44, "CCSD(T)": 0.38}, {"member": "e⁻ + BF(NH2)2 → BF(NH2) + NH2⁻ (X = NH2, amido)", "ωB97M-V": 4.97, "PBE0-D3(BJ)": 4.88, "r²SCAN-D4": 4.71, "B2GP-PLYP-D3(BJ)": 4.86, "CCSD(T)": 4.82}, {"member": "e⁻ + BF(OH)2 → BF(OH) + OH⁻ (X = OH, hydroxo)", "ωB97M-V": 4.68, "PBE0-D3(BJ)": 4.59, "r²SCAN-D4": 4.47, "B2GP-PLYP-D3(BJ)": 4.54, "CCSD(T)": 4.57}], "agreement": {"margin": 0.05, "all methods": {"on_each_member's_sign": {"agree": 7, "disagree": 0}, "on_each_pair's_order": {"agree": 21, "disagree": 0}}, "PBE0-D3(BJ) against ωB97M-V": {"on_each_member's_sign": {"agree": 7, "disagree": 0}, "on_each_pair's_order": {"agree": 21, "disagree": 0}, "mean_difference": -0.0686, "mean_absolute_difference_as_percent_of_the_mean_size": 2.3, "mean_absolute_difference_in_changes_between_members_as_percent_of_their_mean_size": 1.3}, "r²SCAN-D4 against ωB97M-V": {"on_each_member's_sign": {"agree": 7, "disagree": 0}, "on_each_pair's_order": {"agree": 21, "disagree": 0}, "mean_difference": -0.204, "mean_absolute_difference_as_percent_of_the_mean_size": 6.8, "mean_absolute_difference_in_changes_between_members_as_percent_of_their_mean_size": 1.6}, "B2GP-PLYP-D3(BJ) against ωB97M-V": {"on_each_member's_sign": {"agree": 7, "disagree": 0}, "on_each_pair's_order": {"agree": 21, "disagree": 0}, "mean_difference": -0.0486, "mean_absolute_difference_as_percent_of_the_mean_size": 3.1, "mean_absolute_difference_in_changes_between_members_as_percent_of_their_mean_size": 4.7}, "CCSD(T) against ωB97M-V": {"on_each_member's_sign": {"agree": 7, "disagree": 0}, "on_each_pair's_order": {"agree": 21, "disagree": 0}, "mean_difference": -0.0786, "mean_absolute_difference_as_percent_of_the_mean_size": 2.7, "mean_absolute_difference_in_changes_between_members_as_percent_of_their_mean_size": 2.6}}}, {"quantity": "the threshold at 0 K of dissociative ionisation, in eV", "methods_and_checks": ["A threshold is the least energy that an electron has to bring for the parts at rest, with no barrier or resonance calculated, and a negative one means that the step gives out energy. Single points in PySCF, in a triple-zeta basis with diffuse functions (quadruple zeta for CCSD(T)), on ωB97X-D3(BJ) structures, with a shared spin–orbit shift and, unless the value is vertical, zero-point energy. A member may never have been made. Each ion has the lowest form that any start reached. Other isomers weren't searched for, and may lie lower. The check that follows covers only the members that are marked as within it. On 16 measured thresholds of dissociative ionisation (of halomethanes, three hydrides and three carbonyls), ωB97M-V is off by a mean of 0.25 eV (2.1%), which passes the limit of 3% that was set beforehand, as do its trends."], "members": [{"member": "e⁻ + BH2F → BHF⁺ + H + 2 e⁻ (X = H)", "ωB97M-V": 12.31, "PBE0-D3(BJ)": 12.37, "r²SCAN-D4": 12.39, "B2GP-PLYP-D3(BJ)": 12.31, "CCSD(T)": 12.36}, {"member": "e⁻ + BMe2F → BMeF⁺ + CH3 + 2 e⁻ (X = Me)", "ωB97M-V": 11.37, "PBE0-D3(BJ)": 11.4, "r²SCAN-D4": 11.23, "B2GP-PLYP-D3(BJ)": 11.33, "CCSD(T)": 11.42}, {"member": "e⁻ + BFCl2 → BFCl⁺ + Cl + 2 e⁻ (X = Cl)", "ωB97M-V": 12.98, "PBE0-D3(BJ)": 13.07, "r²SCAN-D4": 13.06, "B2GP-PLYP-D3(BJ)": 12.92, "CCSD(T)": 12.99}, {"member": "e⁻ + BFBr2 → BFBr⁺ + Br + 2 e⁻ (X = Br)", "ωB97M-V": 11.89, "PBE0-D3(BJ)": 12.07, "r²SCAN-D4": 12.08, "B2GP-PLYP-D3(BJ)": 11.91, "CCSD(T)": 11.96}, {"member": "e⁻ + BFI2 → BFI⁺ + I + 2 e⁻ (X = I)", "ωB97M-V": 10.7, "PBE0-D3(BJ)": 10.9, "r²SCAN-D4": 10.86, "B2GP-PLYP-D3(BJ)": 10.72, "CCSD(T)": 10.72}, {"member": "e⁻ + BF(NH2)2 → BF(NH2)⁺ + NH2 + 2 e⁻ (X = NH2, amido)", "ωB97M-V": 12.68, "PBE0-D3(BJ)": 12.7, "r²SCAN-D4": 12.59, "B2GP-PLYP-D3(BJ)": 12.67, "CCSD(T)": 12.74}, {"member": "e⁻ + BF(OH)2 → BF(OH)⁺ + OH + 2 e⁻ (X = OH, hydroxo)", "ωB97M-V": 13.86, "PBE0-D3(BJ)": 13.88, "r²SCAN-D4": 13.86, "B2GP-PLYP-D3(BJ)": 13.88, "CCSD(T)": 13.98}], "agreement": {"margin": 0.05, "all methods": {"on_each_member's_sign": {"agree": 7, "disagree": 0}, "on_each_pair's_order": {"agree": 21, "disagree": 0}}, "PBE0-D3(BJ) against ωB97M-V": {"on_each_member's_sign": {"agree": 7, "disagree": 0}, "on_each_pair's_order": {"agree": 21, "disagree": 0}, "mean_difference": 0.0857, "mean_absolute_difference_as_percent_of_the_mean_size": 0.7, "mean_absolute_difference_in_changes_between_members_as_percent_of_their_mean_size": 6.8}, "r²SCAN-D4 against ωB97M-V": {"on_each_member's_sign": {"agree": 7, "disagree": 0}, "on_each_pair's_order": {"agree": 21, "disagree": 0}, "mean_difference": 0.04, "mean_absolute_difference_as_percent_of_the_mean_size": 0.9, "mean_absolute_difference_in_changes_between_members_as_percent_of_their_mean_size": 11.6}, "B2GP-PLYP-D3(BJ) against ωB97M-V": {"on_each_member's_sign": {"agree": 7, "disagree": 0}, "on_each_pair's_order": {"agree": 21, "disagree": 0}, "mean_difference": -0.00714, "mean_absolute_difference_as_percent_of_the_mean_size": 0.2, "mean_absolute_difference_in_changes_between_members_as_percent_of_their_mean_size": 2.9}, "CCSD(T) against ωB97M-V": {"on_each_member's_sign": {"agree": 7, "disagree": 0}, "on_each_pair's_order": {"agree": 21, "disagree": 0}, "mean_difference": 0.0543, "mean_absolute_difference_as_percent_of_the_mean_size": 0.4, "mean_absolute_difference_in_changes_between_members_as_percent_of_their_mean_size": 3.3}}}, {"quantity": "the threshold at 0 K of dissociative attachment, with the electron on what remains, in eV", "methods_and_checks": ["A threshold is the least energy that an electron has to bring for the parts at rest, with no barrier or resonance calculated, and a negative one means that the step gives out energy. Single points in PySCF, in a triple-zeta basis with diffuse functions (quadruple zeta for CCSD(T)), on ωB97X-D3(BJ) structures, with a shared spin–orbit shift and, unless the value is vertical, zero-point energy. A member may never have been made. Each ion has the lowest form that any start reached. Other isomers weren't searched for, and may lie lower. Thresholds of attachment aren't checked against measurements."], "members": [{"member": "e⁻ + BH2F → BHF⁻ + H (X = H)", "ωB97M-V": 4.1, "PBE0-D3(BJ)": 4.09, "r²SCAN-D4": 4.11, "B2GP-PLYP-D3(BJ)": 4.21, "CCSD(T)": 4.12}, {"member": "e⁻ + BMe2F → BMeF⁻ + CH3 (X = Me)", "ωB97M-V": 4.19, "PBE0-D3(BJ)": 4.21, "r²SCAN-D4": 4.05, "B2GP-PLYP-D3(BJ)": 4.19, "CCSD(T)": 4.08}, {"member": "e⁻ + BFCl2 → BFCl⁻ + Cl (X = Cl)", "ωB97M-V": 3.78, "PBE0-D3(BJ)": 3.92, "r²SCAN-D4": 3.93, "B2GP-PLYP-D3(BJ)": 3.83, "CCSD(T)": 3.72}, {"member": "e⁻ + BFBr2 → BFBr⁻ + Br (X = Br)", "ωB97M-V": 2.57, "PBE0-D3(BJ)": 2.83, "r²SCAN-D4": 2.84, "B2GP-PLYP-D3(BJ)": 2.7, "CCSD(T)": 2.55}, {"member": "e⁻ + BFI2 → BFI⁻ + I (X = I)", "ωB97M-V": 1.27, "PBE0-D3(BJ)": 1.63, "r²SCAN-D4": 1.59, "B2GP-PLYP-D3(BJ)": 1.48, "CCSD(T)": 1.26}, {"member": "e⁻ + BF(NH2)2 → BF(NH2)⁻ + NH2 (X = NH2, amido)", "ωB97M-V": 5.15, "PBE0-D3(BJ)": 5.15, "r²SCAN-D4": 5.03, "B2GP-PLYP-D3(BJ)": 5.18, "CCSD(T)": 5.07}, {"member": "e⁻ + BF(OH)2 → BF(OH)⁻ + OH (X = OH, hydroxo)", "ωB97M-V": 5.52, "PBE0-D3(BJ)": 5.56, "r²SCAN-D4": 5.55, "B2GP-PLYP-D3(BJ)": 5.62, "CCSD(T)": 5.54}], "agreement": {"margin": 0.05, "all methods": {"on_each_member's_sign": {"agree": 7, "disagree": 0}, "on_each_pair's_order": {"agree": 20, "disagree": 1}}, "PBE0-D3(BJ) against ωB97M-V": {"on_each_member's_sign": {"agree": 7, "disagree": 0}, "on_each_pair's_order": {"agree": 21, "disagree": 0}, "mean_difference": 0.116, "mean_absolute_difference_as_percent_of_the_mean_size": 3.1, "mean_absolute_difference_in_changes_between_members_as_percent_of_their_mean_size": 9.6}, "r²SCAN-D4 against ωB97M-V": {"on_each_member's_sign": {"agree": 7, "disagree": 0}, "on_each_pair's_order": {"agree": 20, "disagree": 1}, "mean_difference": 0.0743, "mean_absolute_difference_as_percent_of_the_mean_size": 3.9, "mean_absolute_difference_in_changes_between_members_as_percent_of_their_mean_size": 12.6}, "B2GP-PLYP-D3(BJ) against ωB97M-V": {"on_each_member's_sign": {"agree": 7, "disagree": 0}, "on_each_pair's_order": {"agree": 20, "disagree": 0, "too_close_to_tell": 1}, "mean_difference": 0.09, "mean_absolute_difference_as_percent_of_the_mean_size": 2.4, "mean_absolute_difference_in_changes_between_members_as_percent_of_their_mean_size": 4.9}, "CCSD(T) against ωB97M-V": {"on_each_member's_sign": {"agree": 7, "disagree": 0}, "on_each_pair's_order": {"agree": 20, "disagree": 0, "too_close_to_tell": 1}, "mean_difference": -0.0343, "mean_absolute_difference_as_percent_of_the_mean_size": 1.2, "mean_absolute_difference_in_changes_between_members_as_percent_of_their_mean_size": 3.5}}}]}